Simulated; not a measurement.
{"formula": "YFe2Ni", "space_group": "R-3m", "property": "magnetic ground state among collinear orders", "method": {"name": "r²SCAN", "program": "dft", "known_error": "On metals of V to Ni other than oxides and halides in our tests, it told rightly whether a magnet has a net moment or is an antiferromagnet in 82 of 96, made strong magnets' net moments 14% too large on average, and gave moments to 13 of 22 that have no magnetic order. Its competing phases and elements may have used any of our builds. Put on one zero, their energies agreed within 0.13 meV per atom in nine of ten, but about one magnetic run in fifty ended in another state."}, "notes": ["The moments are spins alone, and a site's is that within a sphere whose radius is about 0.4 of its atom's shortest bond.", "A label such as Y1 counts that element's sites, in the structure's order.", "Moments that are too large can reverse the polarisation's sign, as they do in iron.", "r²SCAN puts the magnetic metals Cr, Fe and Co too low in energy beside many of their compounds, so one that has been made can seem unstable, most of all where that element is among its competing phases.", "In our tests r²SCAN made most magnetic metals' net moments too large, a few by over half. A weak moment can be several times too large, and even a large one may not be real."], "caution": "Some of these results are doubtful; see the notes after them.", "structure": {"cell": {"a": 5.06, "c": 24.97}, "sites": [["Y", "3a", 0, 0, 0], ["Y", "6c", 0, 0, 0.1419], ["Fe", "18h", 0.1673, 0.8327, 0.2521], ["Ni", "3b", 0, 0, 0.5], ["Ni", "6c", 0, 0, 0.3319]], "relaxed_in": "r²SCAN", "starting_structure": "a calculated one from the Open Quantum Materials Database"}, "values": {"magnetic_order": "ferromagnetic", "kind_of_order_is_decided_in_this_method": true, "net_moment_μB_per_formula_unit": 5.1, "magnetisation_T": 0.97, "site_moments_μB": {"Y1": -0.28, "Y2": -0.39, "Fe": 2.76, "Ni1": 0.69, "Ni2": 0.67}, "spin_polarisation_at_fermi_level_percent": -45, "list_of_orders": [{"order": "parallel spins", "energy_meV_per_magnetic_atom": 0}, {"order": "spins opposed in none of the Fe–Fe pairs at 2.52 Å, none at 2.54 Å, all at 4.06 Å and none at 4.51 Å", "energy_meV_per_magnetic_atom": 17.9}, {"order": "spins opposed in none of the Fe–Fe pairs at 2.52 Å, none at 2.54 Å, none at 4.06 Å and all at 4.51 Å", "energy_meV_per_magnetic_atom": 57}, {"order": "spins opposed in none of the Fe–Fe pairs at 2.52 Å, none at 2.54 Å, all at 4.06 Å and all at 4.51 Å", "energy_meV_per_magnetic_atom": 68}]}, "ground_state": {"method": "r²SCAN", "program": "dft", "energy_above_hull_meV_per_atom": 98}, "notes_on_the_results": {"notes": ["By their coarse meshes of k-points, the list's energies can be several meV off.", "The polarisation is averaged over about 0.1 eV, and is negative since it favours the minority spin.", "The opposed moments on Y are too small to count in the order's name, and over 0.5 μB they would make it ferrimagnetic.", "This is the lowest state found from 11 collinear starts. The list's distances and energies, per Fe or Ni atom, are from rougher runs with fewer k-points, on the structure relaxed from parallel spins. With the two compared states relaxed and with the full k-points, the best other state lies 17.9 meV per Fe or Ni atom higher. The list leaves out further states, from +96 up."]}}